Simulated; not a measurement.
{"formula": "CoSi2", "space_group": "Fm-3m", "property": "dilute substitutional solute", "of": {"solute": "Bi"}, "method": {"name": "r²SCAN supercell, relaxed in a fixed cell and corrected for its strain", "program": "dft", "known_error": "In pure non-magnetic metals, plain r²SCAN missed 22 measured heats of solution by 0.13 eV on average and up to 0.5, 32 changes of volume by 0.6 Å³ and up to 3.8, with transition metals' the worst, and 18 bindings with a vacancy by 0.07 eV and up to 0.2, and all three heats at saturation were 0.3 to 0.7 eV too high; no compound was checked."}, "notes": ["One atom of Bi took the place of one of Si or Co in a supercell of 60 atoms that repeats every 9.9 Å, and the atoms were relaxed in the fixed cell. Each of two unlike sites was calculated.", "No site between the atoms was calculated. Each relaxation kept its starting symmetry, so a lower form with less would have been missed. Zero-point motion and the entropy of vibrations are left out."], "caution": "Some of these results are doubtful; see the notes after them.", "values": {"replaces": "Si", "heat_of_solution_from_its_element_eV": 3.19, "chemical_potential_of_the_replaced_atom_for_that_heat_from_its_element_eV": -0.25, "heat_of_solution_at_saturation_eV": 3.19, "change_of_volume_Å3_per_solute_atom": 14.6, "strongest_binding_with_a_neighbouring_vacancy_that_is_not_rare_at_that_chemical_potential_eV": 1.13, "that_vacancy_is_of": "Co"}, "structure": {"cell": {"a": 5.315}, "sites": [["Co", "4a", 0, 0, 0], ["Si", "8c", 0.25, 0.25, 0.25]], "relaxed_in": "r²SCAN", "starting_structure": "a measured one from the Crystallography Open Database"}, "ground_state": {"method": "r²SCAN", "program": "dft", "energy_above_hull_meV_per_atom": 0, "magnetic_order": "none"}, "notes_on_the_results": {"notes": ["Its heat of solution on Si is 3.19 eV, counted from rhombohedral Bi (space group R-3m). That is for the growth of the host that favours the solute most, with a chemical potential, counted from the element at 0 K, of −0.25 eV for Si, in equilibrium with solid CoSi from the Materials Project. It would be 3.97 eV on Co, in the growth that favours each. So those differences aren't site preferences. In a growth in which the host is poorest in Si, the Bi prefers the site of Si to that of Co by 1.27 eV. In a growth in which the host is poorest in Co, the Bi prefers the site of Si to that of Co by 0.53 eV. None of the compounds of Bi that were calculated would form first in that growth, so the heat at saturation is the same. The higher that is, the less dissolves.", "Relaxing moves the nearest atoms: 4 Co by 0.14 Å outwards on average; 6 Si by 0.12 Å outwards on average. By the cell's stress and the host's bulk modulus, each atom of Bi would swell the crystal by 14.6 Å³, or 117% of a mean atom's volume. For the fixed cell's strain, 0.11 eV has been taken off its energy there. For so large a misfit, larger cells changed the heats by up to 0.2 eV in our tests. No moment was put on the solute.", "Its binding energy with a vacancy of Co at 2.30 Å is 1.13 eV, so they attract. There the Bi, which is on Si, moves 0.44 Å towards the empty site, which is 19% of the way. With other neighbours it is 0.59 eV for Si at 2.66 Å. Each is counted from the solute and the vacancy in cells of their own, with every cell corrected for its strain. A lone vacancy takes 1.30 eV on Co and 2.09 eV on Si, in the growth for which the heat of solution is given. A kind that takes over 0.3 eV more than the cheapest is rare, and its binding doesn't count."]}, "run_times": {"this_property": ["Choice of a supercell: 4 s on 16 vCPUs (Intel Xeon).", "r²SCAN single point, 7 runs: from 14 s (3 atoms, 3,840 k-points) to 9.5 min (59 atoms, 192 k-points) on 4 vCPUs, summing to 16 min.", "r²SCAN single point, 8 runs: from 19 s (60 atoms, 3×3×3 k-mesh, spin-polarised) to 4.8 min (59 atoms, 192 k-points) on 16 vCPUs (AMD EPYC), summing to 14 min.", "r²SCAN relaxation in a fixed cell, 9 runs (3×3×3 k-mesh): from 21 s (60 atoms, 4 steps) to 77 s (60 atoms, 5 steps) on 16 vCPUs, summing to 6.7 min.", "r²SCAN relaxation in a fixed cell (59 atoms, 3×3×3 k-mesh, 4 steps): 3 s on one H100 GPU.", "r²SCAN relaxation in a fixed cell, 2 runs (60 atoms, 3×3×3 k-mesh): 65 s (5 steps) and 79 s (4 steps) on 4 vCPUs.", "Together these used 6.9 vCPU-hours and 3 s of an H100.", "Its runs, timed or not, include those on the perfect crystal, but not any shared ones behind its elements' energies and its competing phases."]}}